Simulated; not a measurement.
{"formula": "ZnS", "space_group": "P6_3mc", "property": "a calculation that gave no result", "of": {"calculation": "a search for hops in a learned potential", "settings": {"ion": "Zn", "by": "interstitial"}}, "method": {"name": "a search for hops in a learned potential, for the crystal as relaxed in r²SCAN", "program": "UPET 0.3.1, and the DFT code"}, "notes": ["The remaining notes are on the crystal's structure and ground state.", "The gap in r²SCAN is typically 20 to 30% too narrow, by our tests."], "structure": {"cell": {"a": 3.811, "c": 31.137}, "sites": [["Zn", "2a", 0, 0, 0], ["Zn", "2a", 0, 0, 0.2002], ["Zn", "2b", "1/3", "2/3", 0.1001], ["Zn", "2b", "1/3", "2/3", 0.4001], ["Zn", "2b", "1/3", "2/3", 0.8001], ["S", "2a", 0, 0, 0.0749], ["S", "2a", 0, 0, 0.2751], ["S", "2b", "1/3", "2/3", 0.1752], ["S", "2b", "1/3", "2/3", 0.475], ["S", "2b", "1/3", "2/3", 0.8751]], "relaxed_in": "r²SCAN", "starting_structure": "a measured one from the Crystallography Open Database"}, "ground_state": {"method": "r²SCAN", "program": "dft", "energy_above_hull_meV_per_atom": 0, "magnetic_order": "none"}, "notes_on_the_results": {"notes": ["No barrier is given for interstitial Zn, since the search in the learned potential failed to reach the saddle of a hop that may decide the barrier, and a second search, in PET-OMat, gave no sound path either. So DFT had no sound path to calculate. The search ran in the learned potential PET-MAD, in a supercell of 80 atoms that repeats every 7.6 Å, with the crystal's lattice held. The interstitial and its saddles were then relaxed again in a cell of 320 atoms (15.2 Å), whose energies are given. The potential has no notion of charge. The interstitial can rest in several forms. Form A is at (0.67, 0.33, 0.14), with 3 S at 2.51 Å and 6 Zn at 2.60 to 2.98 Å. Form B, which is 0.42 eV lower, is at (0.67, 0.33, 0.45), with 4 S at 2.36 Å and 6 Zn at 2.83 to 2.87 Å. Form C, which is 0.43 eV lower, is at (0.00, 0.00, 0.35), with 4 S at 2.36 Å and 6 Zn at 2.83 to 2.87 Å. Form D, which is 0.39 eV lower, is at (0.67, 0.33, 0.05), with 4 S at 2.36 Å and 6 Zn at 2.82 to 2.87 Å. Energies are counted from the interstitial's lowest form. The interstitial's lowest hops are one from form C to form C, of 3.81 Å along a, with its saddle at 0.63 eV; one from form B to form B, of 3.81 Å along a, at 0.63 eV; one from form D to form A, of 2.84 Å along c, at 0.64 eV (0.84 in the smaller cell); one from form D to form D, of 3.81 Å along a, at 0.66 eV; one from form A to form A, of 3.81 Å along a, at 0.66 eV. Of 20 candidate hops, 18 were followed to a saddle, and 1 of those proved to be several hops in a row. As the potential relaxes them, without DFT, the hops that it followed to a saddle cross the crystal in the ab plane at 0.63 eV, which is at best an upper limit. That figure doesn't count as a value. Halfway along, and roughly relaxed by the potential in the smaller cell, one hop whose saddle wasn't reached lies at 0.81 eV. The search broke down there, so that is no result. Its band had its highest image at 12.26 eV when given up, which is no result either. The search was then repeated with PET-OMat as the potential. As the potential relaxes them, without DFT, the hops that it followed to a saddle cross the crystal in the ab plane at 0.34 eV, which fails a check and may be far off. That figure doesn't count as a value. Halfway along, and roughly relaxed by the potential in the smaller cell, one hop whose saddle wasn't reached lies at 0.90 eV. The search broke down there, so that is no result. Its band had its highest image at 16.59 eV when given up, which is no result either. Every barrier, place, length and energy here, but the perfect crystal's, comes from structures that the learned potential relaxed and DFT didn't. Fixed settings of the search for hops, unless a run says otherwise: BFGS relaxes the defect's forms to 0.015 eV/Å or for 150 steps, whichever comes first. Each hop is first relaxed halfway along, in up to 5 of the roomiest ways past the atoms in between. Only hops that may bear on a barrier, and a few more, get a band, by one of those ways. Another way gets one only if its middle lies below that band's top, so a lower way can be missed. A band starts with 5 to 9 images between its ends, and has springs of 1 eV/Å² and the improved tangent. FIRE moves it to 0.3 eV/Å or for 25 steps, and then, with its top image climbing and looser limits for the others, to 0.04 eV/Å or for 80 steps. A band that passes a resting place is split there. A top image that hasn't settled is then moved on its own, by BFGS. A hop is given up if its ends relax to other places, if over 0.12 eV/Å is left on its top image, or if an atom jumps over 2.2 Å between images. In a larger cell BFGS relaxes each form and saddle to 0.01 eV/Å or for 110 steps, with a saddle kept from moving along its band. Any band still running 120 minutes into the search is stopped, and so is any relaxation at 180 minutes. Within one search, any second potential only recalculates the energies, with no atom moved, and its figures aren't given here."]}, "run_times": {"this_calculation": ["The learned potential PET-MAD, relaxations and nudged elastic bands for an interstitial's hops, then single points of the smaller cell in PET-OMat (81 atoms, at least 18 paths, minima and saddles relaxed again with 321 atoms): 27 min on 16 vCPUs (AMD EPYC).", "The learned potential PET-OMat, relaxations and nudged elastic bands for an interstitial's hops, then single points of the smaller cell in PET-MAD (81 atoms, at least 16 paths, minima and saddles relaxed again with 321 atoms): 33 min on 16 vCPUs (AMD EPYC).", "Together these used 16 vCPU-hours."]}}